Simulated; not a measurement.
{"formula": "ScCoIrGa", "space_group": "F-43m", "property": "Mössbauer parameters", "of": {"nucleus": "193Ir"}, "method": {"name": "r²SCAN", "program": "dft", "known_error": "These runs use the DFT code's usual PAW data, as the ground state did."}, "notes": ["The hyperfine field rests on the calculated magnetic order, leaves out its orbital and dipolar parts, which can be as large, and isn't given as a value. It has hardly been tested at this nucleus, and may be several times off.", "Spin–orbit coupling is left out, which can move the gradients at and beside Ir. In our tests it moved some heavy elements' by next to nothing, and Bi's in Bi₂Se₃ by over half.", "The gradients are those of the magnetic state, whose order, uneven filling of the orbitals or slight distortion can give a site a gradient or an asymmetry that the structure's symmetry forbids.", "The remaining notes are on the crystal's structure and ground state.", "r²SCAN puts the magnetic metals Cr, Fe and Co too low in energy beside many of their compounds, so one that has been made can seem unstable, most of all where that element is among its competing phases.", "r²SCAN can give a metal moments that are too large, or that the real one lacks, and can choose the wrong order."], "caution": "The crystal's structure or ground state is in some doubt; see the notes after the results.", "structure": {"cell": {"a": 6.126}, "sites": [["Sc", "4a", 0, 0, 0], ["Co", "4c", 0.25, 0.25, 0.25], ["Ir", "4d", 0.75, 0.75, 0.75], ["Ga", "4b", 0.5, 0.5, 0.5]], "relaxed_in": "r²SCAN", "starting_structure": "a calculated one from the Open Quantum Materials Database"}, "values": {"sites": {"Ir": {"isomer_shift_mm_per_s": 0.45, "quadrupole_splitting_mm_per_s": -0.2, "Vzz_1e21_V_per_m2": -1.28, "asymmetry": 0, "Vzz_axis": "along ⟨100⟩", "contact_hyperfine_field_T": null}}}, "ground_state": {"method": "r²SCAN", "program": "dft", "energy_above_hull_meV_per_atom": 84, "magnetic_order": "antiferromagnetic"}, "notes_on_the_results": {"notes": ["The parameters are for atoms at rest. Velocities are for the γ ray of 73 keV. The splitting has the sign of eQVzz, for the ground level's tabulated quadrupole moment Q of +751 mb (Stone, IAEA, INDC(NDS)-0833, 2021).", "At Ir, a coarser mesh of k-points changes the quadrupole splitting by 0.03 mm/s.", "At Ir the calculation gives a contact hyperfine field of zero.", "By Löwdin's projections in the DFT code, Ir's d orbitals hold 8.15 electrons, and dxy + dx²−y² − (dxz + dyz)/2 − dz² is 0.00, with z along the axis of Vzz. These counts move charge from anions to cations, so they compare only between sites with like neighbours, and to about 0.03 electron. A positive imbalance makes Vzz more positive, but uneven p orbitals, which aren't counted, often outweigh it.", "The isomer shift is against Ir metal, from the density at the nucleus by a straight line that is fitted to the measured shifts of 7 sites. So few sites make the known error itself unsure, and five of them are complex ions, which we calculated in salts of our own choice.", "The structure's symmetry would allow no gradient at Ir, but the magnetic order, or a distortion too slight to be shown, breaks that symmetry.", "The remaining notes are on the crystal's structure and ground state.", "In its magnetic order, a distortion strains the crystal by up to 0.8%, which is averaged out in the structure that is given."]}, "run_times": {"this_property": ["r²SCAN single point with electric field gradients (16 atoms, 864 k-points, spin-polarised): 1.9 min on 16 vCPUs (Intel Xeon).", "r²SCAN single point with electric field gradients on a coarser k-mesh as a check (16 atoms, 392 k-points, spin-polarised): 2.5 min on 4 vCPUs (Intel Xeon).", "r²SCAN single point, 2 runs (16 atoms, 1,024 k-points, spin-polarised): 2.6 to 6.4 min each on 16 vCPUs (AMD EPYC).", "Together these used 3.1 vCPU-hours."]}}